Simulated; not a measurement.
{"formula": "Lu2Zr2O7", "space_group": "C2/m", "property": "Seebeck coefficient against doping and temperature", "of": {"carriers": "electrons"}, "method": {"name": "Boltzmann equation at a constant relaxation time, on r²SCAN's bands with spin–orbit coupling", "program": "The DFT code and BoltzTraP2 26.3.1", "known_error": "In our only tests with gaps over 1 eV in r²SCAN, on three oxides and TiCoSb, whose gaps reach 2.2 eV, it fell short of all 14 measured coefficients, typically by a third."}, "notes": ["BoltzTraP2 interpolated the bands from 141 k-points that symmetry leaves distinct, and misses further points near the edges by about 1 meV.", "Each mass is that of one parabolic band with as many electrons and the same conductivity or Seebeck coefficient.", "The values without an axis are for grains of all orientations side by side. In so low a symmetry the axes are the conductivity's principal ones, which are found anew at each doping and temperature.", "While one sign of carrier conducts, the coefficient depends on how the relaxation time changes with energy, and not on its length. The second set of values has scattering in proportion to the density of states, which in doped crystals missed measurements by more, nearly always falling short, and sometimes had the wrong sign.", "The highest power factor is sought among the dopings of 10¹⁷ to 10²¹ per cm³ that give the coefficient the carriers' own sign, and leave the Fermi level within 0.5 eV of the gap.", "Doping only moves the Fermi level in the static crystal's bands, which is crude at 10²¹ per cm³. Phonon drag and polarons are left out, and whether the crystal can be so doped or so heated isn't calculated.", "The remaining notes are on the crystal's structure and ground state.", "The gap in r²SCAN is typically 20 to 30% too narrow, by our tests."], "caution": "Some of these results are doubtful; see the notes after them.", "structure": {"cell": {"a": 6.856, "b": 9.274, "c": 5.538, "beta": 100}, "sites": [["Lu", "4g", 0, 0.3102, 0], ["Zr", "4i", 0.2572, 0, 0.3993], ["O", "2c", 0, 0, 0.5], ["O", "4i", 0.4422, 0, 0.7356], ["O", "8j", 0.2323, 0.1775, 0.1991]], "relaxed_in": "r²SCAN", "starting_structure": "a calculated one from the Alexandria database"}, "values": {"net_doping_per_cm3": [1e+18, 1e+19, 1e+20, 1e+21], "seebeck_coefficient_microvolt_per_K": {"300 K": [-405, -215, -70, null], "600 K": [-496, -300, -126, null], "900 K": [-550, -353, -169, -63]}, "seebeck_coefficient_with_scattering_by_density_of_states_microvolt_per_K": {"300 K": [-355, -170, -45, null], "600 K": [-446, -252, -86, null], "900 K": [-496, -300, -118, 33]}, "seebeck_coefficient_by_axis_microvolt_per_K": {"best conducting": {"300 K": [-406, -216, -72, null], "600 K": [-498, -303, -127, null], "900 K": [-551, -354, -168, -101]}, "second": {"300 K": [-406, -215, -70, null], "600 K": [-498, -302, -129, null], "900 K": [-558, -362, -181, -33]}, "third": {"300 K": [-404, -213, -68, null], "600 K": [-492, -296, -119, null], "900 K": [-540, -343, -156, -24]}}, "conductivity_over_relaxation_time_1e18_per_ohm_m_s": {"300 K": [0.055, 0.54, 5.2, null], "600 K": [0.053, 0.53, 5.1, null], "900 K": [0.05, 0.49, 4.7, 25]}, "conductivity_over_relaxation_time_by_axis_1e18_per_ohm_m_s": {"best conducting": {"300 K": [0.06, 0.6, 5.8, null], "600 K": [0.059, 0.58, 5.7, null], "900 K": [0.056, 0.55, 5.3, 35]}, "second": {"300 K": [0.054, 0.54, 5.2, null], "600 K": [0.053, 0.52, 5.1, null], "900 K": [0.05, 0.5, 4.8, 24]}, "third": {"300 K": [0.05, 0.49, 4.6, null], "600 K": [0.047, 0.47, 4.4, null], "900 K": [0.043, 0.43, 3.9, 15]}}, "fermi_level_above_the_conduction_band_bottom_eV": {"300 K": [-0.06, 0.01, 0.15, null], "600 K": [-0.17, -0.04, 0.13, null], "900 K": [-0.3, -0.12, 0.1, 0.46]}, "conductivity_mass_in_electron_masses": {"300 K": [0.51, 0.52, 0.54, null], "600 K": [0.53, 0.54, 0.56, null], "900 K": [0.57, 0.57, 0.6, 1.1]}, "seebeck_mass_in_electron_masses": {"300 K": [0.5, 0.51, 0.52, null], "600 K": [0.51, 0.51, 0.52, null], "900 K": [0.52, 0.52, 0.52, 0.71]}, "highest_power_factor_over_relaxation_time_1e10_W_per_m_K2_s": {"300 K": 2.9, "600 K": 8.0, "900 K": 14}, "doping_at_that_power_factor_per_cm3": {"300 K": 3e+19, "600 K": 9e+19, "900 K": 1e+20}, "seebeck_coefficient_at_that_power_factor_microvolt_per_K": {"300 K": -129, "600 K": -136, "900 K": -148}, "gap_of_these_bands_eV": 4.53}, "ground_state": {"method": "r²SCAN", "program": "dft", "energy_above_hull_meV_per_atom": 133, "magnetic_order": "none"}, "notes_on_the_results": {"notes": ["The bands have a gap of 4.53 eV, against a gap of 4.64 eV without spin–orbit coupling.", "Within 0.3 eV of their bottom, the conduction bands have minima at Γ (one valley).", "A null Seebeck coefficient at one doping is where the Fermi level would lie over 0.5 eV beyond the gap, which wasn't calculated.", "The remaining notes are on the crystal's structure and ground state.", "Another structure of this formula, one built by analogy with a form of Gd₂Zr₂O₇, in space group Fd-3m, lies 26 meV per atom below the crystal."]}, "run_times": {"this_property": ["r²SCAN+SOC single point with band energies, 3 runs (11 atoms, 60 k-points): from 11 s (bands at 14 k-points) to 23 s (bands at 89 k-points) on 16 vCPUs (AMD EPYC), summing to 54 s.", "BoltzTraP2, band interpolation and Boltzmann transport (11 atoms, 17 bands, 141 irreducible k-points): 7 s on 4 vCPUs (AMD EPYC).", "BoltzTraP2, band interpolation and search for valleys (11 atoms, 17 bands, 141 irreducible k-points): 3 s on 4 vCPUs (AMD EPYC).", "Together these used 15 vCPU-minutes."]}}